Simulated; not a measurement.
{"formula": "TiVRuSn", "space_group": "F-43m", "property": "Bader charges", "method": {"name": "r²SCAN, with Bader's analysis of the density", "program": "our DFT code", "known_error": "In our tests on over 100 crystals, our DFT code's and VASP's mean charges of an element differed by 0.01 e in the median, and by about 0.3 e at most, in perchlorates, where our DFT code's match a calculation with all the electrons."}, "notes": ["A Bader charge is not an oxidation state: in a salt it's usually smaller, and in an alloy it also counts how the atoms share the space.", "Our own script averages the atoms' charges, and gives any maximum of the density on a bond between two like atoms of a non-metal or metalloid to those atoms.", "Electrons between the atoms, as in an electride, count as an atom's unless the density has a maximum there.", "The values leave out spin–orbit coupling.", "The remaining notes are on the crystal's structure and ground state.", "r²SCAN can give a metal moments that are too large, or that the real one lacks, and can choose the wrong order."], "values": {"mean_charges_e": {"Ti": 1.24, "V": 0.58, "Ru": -1.52, "Sn": -0.29}, "mean_basin_volumes_Å3": {"Ti": 10.6, "V": 12.5, "Ru": 21.3, "Sn": 19.2}}, "structure": {"cell": {"a": 6.338}, "sites": [["Ti", "4a", 0, 0, 0], ["V", "4c", 0.25, 0.25, 0.25], ["Ru", "4d", 0.75, 0.75, 0.75], ["Sn", "4b", 0.5, 0.5, 0.5]], "relaxed_in": "r²SCAN", "starting_structure": "a calculated one from the Alexandria database"}, "ground_state": {"method": "r²SCAN", "program": "our DFT code", "energy_above_hull_meV_per_atom": 0, "magnetic_order": "ferromagnetic"}, "notes_on_the_results": {"notes": ["The remaining notes are on the crystal's structure and ground state.", "Spin–orbit coupling takes the ground state's density of states at the Fermi level from 0.04 to 0.07 per eV per atom."]}, "run_times": {"this_property": ["Our DFT code, r²SCAN single point with Bader charges (4 atoms, 15×15×15 k-mesh, spin-polarised): 57 s on 4 vCPUs (Intel Xeon)."]}}